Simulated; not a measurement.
{"material": "amorphous SiO₂/largely crystalline HfO₂ with an oxide layer of Bi", "family": "dipole layers between amorphous silica and largely crystalline hafnia", "design": {"dopant": "Bi", "codopant": null, "share": 50}, "added_cations_1e14_per_cm2": {"Bi": 7.26}, "method": "Learned potentials made this structure. NEP89 quenched the two films, and PET-MAD relaxed them, and then, with every mass set to 25 u, melted the middle of the stack at 5000 K, held it at 3200 K for 4.5 ps, cooled it to 1400 K in 9 ps and then to 100 K, and relaxed it. r²SCAN at 500 eV (PAW, Γ point, dipole correction) then relaxed it for up to 12 steps, towards 0.12 eV/Å. Atoms tagged 0 stayed where the potentials put them, and those tagged 2 moved as one body. The undoped stacks' and crystalline oxides' values were calculated beforehand in the DFT code, with the same PAW files. A threshold shift is the vacuum step of a blank, which is the same stack with a layer of HfO₂, less this stack's.", "check_against_measurements": "This method missed its check: for six elements, differences between mean shifts were 0.32 V off, where 0.25 was allowed and predicting no change gives 0.44. That supports a large change's direction, and not its size. The other quantities are unchecked. No measured shift was compared for Bi.", "limits": "There is no silicon channel, gate metal or fixed charge, and the layer was put at the interface by hand. The potentials have no explicit long-range electrostatics. PET-MAD's energies favour large dipoles more than r²SCAN's do, so it probably exaggerates differences between layers. The slab's free faces can set its gap. The melt's height is fixed by an assumed volume for each oxide, which the added thickness mostly repeats.", "note": "This is one small glass. Its step scatters from glass to glass by 0.6 to 1.2 V, depending on the layer, so only the mean of many is a prediction. A state's shares are as the DFT code divides it among the atoms, and another division would give other shares.", "zero_of_the_shifts": "The blank only adds HfO₂ to HfO₂, which should shift nothing, yet its vacuum step lies 0.26 ± 0.05 V from that of the stack with no layer, for an unknown cause. So the zero of these shifts is unsure by about that much, and those from the blank were mostly more negative than the measured ones.", "threshold_shift_of_all_cells_V": {"mean": -0.673, "standard_error": 0.064, "cells": 128, "mean_from_the_stack_with_no_layer": -0.408}, "r2SCAN": {"vacuum_step_hafnia_less_silica_eV": -0.608, "slab_gap_eV": 3.402, "highest_filled_state_shares": {"O": 0.78, "Si": 0.01, "Hf": 0.02, "Bi": 0.19}, "lowest_empty_state_shares": {"O": 0.44, "Si": 0.01, "Hf": 0.05, "Bi": 0.5}, "threshold_shift_V": -1.298, "largest_force_left_eV_per_angstrom": 0.99, "dopants": {"Bi": {"effective_coordination_number": 3.63, "oxygen_bond_angstrom": 2.186, "share_of_its_oxygens_on_Si": 0.32, "share_of_its_oxygens_on_Hf": 0.59}}, "Si_O_Si_bridges": 43, "oxygens_on_one_Si": 10, "O_O_bonds": 0}, "structure_from_the_learned_potentials": {"cell_angstrom": [10.5, 10.5, 30.0], "elements": "O O O O O Si O Si O O O O Si O Si O Si O Si O O O O Si O Si Si Si O Si O O O Si O Si Si O Si Si O O Si O O Si O Si O O O O O O O Si Si O O O O Si O O O O O O Si O O Si O Hf O O O O Hf Hf O O Hf O O Hf O O Hf O Hf O O O O O Hf O Hf O O O O O O O Hf O O O Hf Hf Hf O O Hf O Hf Hf O O O Hf Hf Hf O O O O O O Hf Hf Hf O O Hf O O O O O O Hf Bi Bi O Bi O O O O O Bi O Bi O Bi O Bi O O Bi O", "tags": "00010111010101100110000000010110111000000010110111001100010111111011110112222121121122112121222212112222122121122112121222111122211211121111121211111111111111111111", "positions_angstrom": [[1.98, 3.914, 8.094], [7.871, 2.614, 8.212], [5.545, 5.747, 6.716], [4.357, 7.521, 9.802], [4.013, 0.08, 6.136], [0.075, 0.595, 11.89], [3.431, 4.589, 10.697], [2.125, 5.295, 11.307], [9.98, 6.447, 5.335], [7.802, 6.644, 11.504], [4.756, 4.007, 8.484], [5.194, 0.195, 12.263], [0.583, 4.335, 8.824], [6.374, 9.023, 10.625], [3.473, 8.036, 11.075], [0.914, 9.46, 9.074], [7.845, 2.907, 6.597], [9.509, 10.059, 11.27], [2.022, 10.497, 9.712], [8.814, 4.104, 6.076], [8.344, 1.584, 5.762], [6.611, 7.559, 8.393], [1.002, 4.284, 5.681], [5.262, 9.753, 6.752], [1.362, 9.98, 6.56], [8.335, 0.04, 6.284], [10.143, 5.045, 6.175], [8.263, 2.508, 12.19], [5.351, 8.254, 6.129], [0.05, 6.356, 16.217], [9.708, 1.866, 12.573], [2.798, 0.661, 8.388], [0.895, 5.054, 10.252], [5.834, 9.209, 12.199], [4.456, 2.258, 13.744], [9.176, 7.733, 5.973], [5.084, 4.227, 6.914], [10.095, 8.07, 7.27], [2.203, 3.553, 6.506], [0.196, 9.522, 7.625], [6.27, 3.27, 6.346], [4.989, 9.603, 8.339], [5.343, 1.782, 12.475], [9.394, 0.018, 7.539], [8.168, 2.154, 10.611], [4.811, 3.938, 10.162], [2.123, 1.965, 6.201], [1.597, 4.241, 14.33], [6.928, 1.975, 12.906], [8.475, 4.66, 9.803], [6.756, 10.362, 6.623], [8.835, 9.25, 5.355], [4.502, 8.222, 12.321], [7.075, 5.532, 15.355], [10.26, 2.956, 8.997], [2.582, 0.539, 6.789], [6.294, 7.138, 6.846], [2.9, 9.5, 10.642], [7.734, 7.048, 6.165], [3.536, 10.331, 18.703], [8.171, 4.145, 12.318], [7.592, 5.116, 11.107], [1.45, 6.559, 17.025], [1.77, 4.699, 12.78], [1.181, 0.998, 10.688], [10.331, 5.324, 7.777], [6.048, 4.839, 10.7], [2.35, 6.913, 11.402], [8.716, 3.088, 9.443], [7.098, 4.956, 18.642], [3.7, 4.014, 6.098], [5.604, 8.449, 9.319], [1.923, 10.274, 20.76], [1.84, 7.409, 23.138], [5.337, 0.726, 24.665], [0.089, 1.04, 22.839], [5.336, 3.533, 24.603], [1.829, 2.646, 20.917], [8.84, 2.159, 23.133], [5.401, 1.092, 19.19], [1.364, 2.627, 14.607], [1.837, 0.726, 24.661], [3.768, 3.693, 20.566], [5.47, 4.879, 20.616], [5.341, 8.786, 24.612], [5.34, 7.41, 23.142], [3.616, 7.759, 18.969], [0.537, 5.151, 19.531], [3.59, 10.075, 24.237], [7.052, 2.287, 18.914], [0.091, 10.077, 24.235], [5.283, 10.208, 20.718], [3.589, 1.041, 22.845], [8.84, 5.974, 24.663], [5.334, 5.973, 24.665], [7.093, 8.818, 22.66], [3.768, 2.33, 15.635], [0.089, 6.293, 22.843], [1.903, 1.167, 19.224], [5.293, 7.654, 20.953], [1.838, 5.973, 24.659], [3.589, 6.293, 22.843], [1.836, 3.533, 24.598], [7.088, 6.294, 22.85], [3.034, 0.272, 15.358], [3.582, 3.563, 22.648], [0.086, 4.822, 24.228], [7.119, 7.439, 19.107], [0.089, 8.813, 22.657], [5.43, 2.37, 20.985], [10.408, 3.614, 20.614], [3.585, 4.823, 24.229], [5.338, 2.159, 23.136], [10.461, 7.678, 19.013], [0.073, 2.373, 19.006], [7.09, 10.076, 24.241], [8.789, 2.427, 21.04], [1.838, 2.158, 23.129], [7.048, 8.98, 20.446], [1.842, 8.784, 24.607], [8.838, 3.535, 24.602], [0.084, 3.564, 22.645], [1.831, 6.626, 19.007], [5.273, 6.37, 19.183], [0.088, 9.073, 20.468], [8.799, 10.117, 20.372], [7.087, 3.567, 22.65], [7.089, 1.044, 22.852], [8.841, 8.785, 24.615], [9.432, 5.68, 17.259], [6.703, 10.075, 18.667], [7.087, 4.824, 24.234], [7.128, 3.648, 20.45], [3.591, 9.039, 20.537], [8.857, 7.663, 21.001], [8.844, 0.727, 24.662], [8.868, 6.364, 19.239], [1.829, 7.665, 20.917], [3.706, 2.333, 19.151], [9.907, 7.628, 15.488], [4.98, 2.533, 11.024], [3.598, 8.817, 22.655], [3.294, 5.235, 19.395], [8.84, 7.412, 23.143], [0.539, 3.338, 17.069], [4.26, 9.722, 16.752], [5.025, 1.162, 16.92], [9.485, 8.015, 10.775], [0.414, 10.316, 18.762], [6.944, 8.892, 13.296], [2.114, 1.903, 17.156], [8.751, 4.916, 20.627], [2.95, 4.311, 15.248], [7.385, 3.981, 16.727], [10.042, 7.622, 12.667], [4.922, 5.686, 15.335], [0.957, 0.041, 13.113], [0.845, 0.518, 15.126], [0.407, 5.151, 15.036], [8.844, 0.729, 18.432], [9.682, 1.908, 16.414], [5.24, 3.712, 16.203], [8.372, 7.24, 13.914], [4.993, 6.403, 17.224]]}, "structure_after_r2SCAN": {"cell_angstrom": [10.5, 10.5, 30.0], "elements": "O O O O O Si O Si O O O O Si O Si O Si O Si O O O O Si O Si Si Si O Si O O O Si O Si Si O Si Si O O Si O O Si O Si O O O O O O O Si Si O O O O Si O O O O O O Si O O Si O Hf O O O O Hf Hf O O Hf O O Hf O O Hf O Hf O O O O O Hf O Hf O O O O O O O Hf O O O Hf Hf Hf O O Hf O Hf Hf O O O Hf Hf Hf O O O O O O Hf Hf Hf O O Hf O O O O O O Hf Bi Bi O Bi O O O O O Bi O Bi O Bi O Bi O O Bi O", "tags": "00010111010101100110000000010110111000000010110111001100010111111011110112222121121122112121222212112222122121122112121222111122211211121111121211111111111111111111", "positions_angstrom": [[1.98, 3.914, 8.094], [7.871, 2.614, 8.212], [5.545, 5.747, 6.716], [4.41, 7.577, 9.826], [4.013, 0.08, 6.136], [0.019, 0.703, 11.908], [3.485, 4.744, 10.601], [2.173, 5.466, 11.156], [9.98, 6.447, 5.335], [7.77, 6.754, 11.367], [4.756, 4.007, 8.484], [5.392, 0.302, 12.235], [0.583, 4.335, 8.824], [6.46, 9.096, 10.566], [3.519, 8.162, 11.058], [0.914, 9.46, 9.074], [7.845, 2.907, 6.597], [9.372, 10.304, 11.225], [2.001, 10.543, 9.721], [8.814, 4.104, 6.076], [8.344, 1.584, 5.762], [6.611, 7.559, 8.393], [1.002, 4.284, 5.681], [5.262, 9.753, 6.752], [1.362, 9.98, 6.56], [8.335, 0.04, 6.284], [10.143, 5.045, 6.175], [8.277, 2.671, 12.175], [5.351, 8.254, 6.129], [0.193, 6.765, 15.888], [9.703, 2.007, 12.516], [2.798, 0.661, 8.388], [0.919, 5.148, 10.171], [5.938, 9.294, 12.158], [4.4, 2.389, 13.585], [9.176, 7.733, 5.973], [5.084, 4.227, 6.914], [10.095, 8.07, 7.27], [2.203, 3.553, 6.506], [0.196, 9.522, 7.625], [6.27, 3.27, 6.346], [4.989, 9.603, 8.339], [5.383, 1.908, 12.421], [9.394, 0.018, 7.539], [8.081, 2.293, 10.616], [4.839, 4.006, 10.135], [2.123, 1.965, 6.201], [1.595, 4.518, 14.125], [6.928, 2.225, 12.931], [8.481, 4.726, 9.704], [6.756, 10.362, 6.623], [8.835, 9.25, 5.355], [4.569, 8.36, 12.29], [6.943, 5.716, 14.921], [10.26, 2.956, 8.997], [2.582, 0.539, 6.789], [6.294, 7.138, 6.846], [2.966, 9.618, 10.623], [7.734, 7.048, 6.165], [3.565, 10.667, 18.349], [8.263, 4.317, 12.247], [7.624, 5.214, 11.014], [1.606, 6.989, 16.639], [1.86, 4.911, 12.607], [1.156, 1.022, 10.701], [10.331, 5.324, 7.777], [6.08, 4.897, 10.664], [2.37, 7.073, 11.307], [8.707, 3.137, 9.426], [7.074, 5.3, 18.161], [3.7, 4.014, 6.098], [5.638, 8.478, 9.308], [1.918, 10.609, 20.348], [1.85, 7.753, 22.694], [5.347, 1.07, 24.222], [0.099, 1.383, 22.395], [5.346, 3.877, 24.16], [1.854, 2.954, 20.471], [8.85, 2.503, 22.689], [5.391, 1.443, 18.802], [1.026, 3.004, 14.288], [1.847, 1.07, 24.217], [3.787, 4.034, 20.121], [5.508, 5.212, 20.19], [5.351, 9.13, 24.168], [5.351, 7.754, 22.698], [3.671, 8.131, 18.531], [0.715, 5.404, 19.142], [3.6, 10.419, 23.793], [7.024, 2.631, 18.493], [0.101, 10.421, 23.791], [5.31, 10.556, 20.357], [3.599, 1.384, 22.402], [8.85, 6.318, 24.219], [5.345, 6.316, 24.221], [7.104, 9.162, 22.216], [3.72, 2.426, 15.507], [0.099, 6.636, 22.4], [1.897, 1.508, 18.805], [5.316, 7.975, 20.504], [1.848, 6.317, 24.215], [3.599, 6.637, 22.399], [1.846, 3.877, 24.154], [7.099, 6.638, 22.406], [3.125, 0.363, 15.243], [3.593, 3.907, 22.204], [0.097, 5.166, 23.784], [7.134, 7.784, 18.644], [0.099, 9.157, 22.213], [5.414, 2.721, 20.555], [10.439, 3.902, 20.136], [3.596, 5.167, 23.786], [5.348, 2.503, 22.692], [10.511, 7.966, 18.616], [0.034, 2.595, 18.583], [7.101, 10.42, 23.798], [8.781, 2.747, 20.605], [1.848, 2.502, 22.686], [7.024, 9.279, 20.036], [1.853, 9.128, 24.163], [8.848, 3.879, 24.158], [0.094, 3.908, 22.201], [1.889, 6.923, 18.622], [5.301, 6.676, 18.732], [0.12, 9.362, 20.052], [8.795, 10.41, 19.964], [7.098, 3.911, 22.206], [7.1, 1.388, 22.408], [8.851, 9.129, 24.171], [9.493, 6.176, 16.842], [6.59, 10.326, 18.235], [7.098, 5.168, 23.79], [7.153, 3.979, 20.021], [3.61, 9.399, 20.123], [8.858, 7.971, 20.56], [8.854, 1.071, 24.219], [8.859, 6.722, 18.763], [1.869, 8.0, 20.49], [3.704, 2.685, 18.688], [10.18, 8.102, 15.102], [4.996, 2.595, 10.957], [3.608, 9.161, 22.212], [3.409, 5.586, 18.93], [8.851, 7.756, 22.699], [0.168, 3.138, 16.222], [4.534, 9.834, 16.574], [5.13, 1.412, 16.608], [9.195, 8.368, 10.502], [0.419, 10.568, 18.335], [7.081, 8.87, 13.18], [2.023, 2.196, 16.768], [8.806, 5.211, 20.068], [2.908, 4.438, 15.081], [7.262, 4.205, 16.329], [10.059, 7.796, 12.201], [4.789, 5.878, 14.971], [0.832, 0.058, 13.122], [0.893, -0.174, 15.155], [0.483, 5.591, 14.736], [8.886, 0.973, 18.088], [9.868, 1.208, 15.84], [5.176, 3.976, 15.993], [8.562, 7.262, 13.621], [4.997, 6.819, 16.755]]}, "run_times": ["melt and quench of 2 cells with the learned potential PET-MAD, 64 runs (164 atoms): 2,056 to 6,137 s each on 4 vCPUs (AMD EPYC, Intel Xeon).", "r²SCAN relaxation, 128 runs (164 atoms): 102 to 1,683 s each on 16 vCPUs (AMD EPYC, Intel Xeon).", "HSE06 single point, 4 runs (164 atoms): 392 to 1,036 s each on 16 vCPUs (AMD EPYC, Intel Xeon)."]}